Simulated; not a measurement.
{"formula": "Ca5Y", "space_group": "P4/mmm", "property": "orbital make-up of the electronic states", "method": {"name": "r²SCAN, with Löwdin's projections of the states", "program": "our DFT code", "known_error": "In our tests on 61 crystals, our DFT code and VASP agreed within 0.05 eV on a centre and 1 point on a share nine times in ten, but another choice of orbitals often changes a share by 10 to 60% of itself, and typically moves a centre by 0.1 eV, or by 0.3 for an early metal's d and 0.7 for a metal's p."}, "notes": ["Our DFT code projects the states on free atoms' orbitals, made orthogonal by Löwdin's method, and our own script averages over energy, so counts and shares are approximate.", "A shell's centre is the mean energy of the middle 80% of its filled states, over all its element's atoms, and its marks are the means around their 10% and 90% points. Its count includes its share of the bonds, so a formally empty shell has one too.", "Energies are from the Fermi level, and states are counted down to −17 eV. A shell may have gaps between its marks, so its centre is a mean and needn't be a level. Weight in a distant band can pull a mark far out, and the centre too.", "Densities of states are of both spins, and are converged to about 5%, except beside narrow peaks and in dips. Those at the Fermi level are averaged over about 0.1 eV, so beside a steep edge they take in its tail.", "The rest of the states lies in shells that aren't named, such as most elements' outer s, or in no orbital, as between the atoms. Most metals' empty p shells aren't projected on, so their neighbours' counts and shares take in part of that weight.", "The empty d shell of Ca is projected on for the shares, and not for the counts.", "The d shells of Ca and Y are wide enough to take in part of the neighbours' states, so their weight in the filled states and at the Fermi level can be too high.", "The remaining notes are on the crystal's structure and ground state.", "r²SCAN can give a metal moments that are too large, or that the real one lacks, and can choose the wrong order."], "caution": "The crystal's structure or ground state is in some doubt; see the notes after the results.", "values": {"filled_shells": {"Y 4d": {"electrons_per_atom": 2.2, "centre_eV": -0.62, "lower_mark_eV": -1.6, "upper_mark_eV": -0.1}}, "states_at_the_fermi_level_per_eV_per_atom": 1.09, "mean_states_per_eV_per_atom_in_ranges_from_the_fermi_level": {"−1.5 to 0 eV": 0.9, "−0.3 to 0 eV": 1.27, "0 to 0.3 eV": 0.9, "0 to 1.5 eV": 1.52}, "shares_at_the_fermi_level_percent": {"Ca 3d": 55, "Y 4d": 19, "the rest": 27}, "states_at_the_fermi_level_per_eV_per_atom_of_its_element": {"Ca 3d": 0.72, "Y 4d": 1.21}}, "structure": {"cell": {"a": 3.876, "c": 16.432}, "sites": [["Ca", "1a", 0, 0, 0], ["Ca", "2g", 0, 0, 0.3461], ["Ca", "2h", 0.5, 0.5, 0.1727], ["Y", "1d", 0.5, 0.5, 0.5]], "relaxed_in": "r²SCAN", "starting_structure": "a calculated one from the Alexandria database"}, "ground_state": {"method": "r²SCAN", "program": "our DFT code", "energy_above_hull_meV_per_atom": 52, "magnetic_order": "antiferromagnetic"}, "notes_on_the_results": {"notes": ["Within 1.5 eV of the Fermi level the density of states, per eV and atom and averaged over about 0.1 eV, is highest (2.13) at +0.90 eV. Within 1.5 eV of the Fermi level it is lowest (0.54) at the lower end of that range.", "The remaining notes are on the crystal's structure and ground state.", "In its magnetic order, a distortion shifts atoms by up to 0.08 Å, which is averaged out in the structure that is given."]}, "run_times": {"this_property": ["Our DFT code, r²SCAN single point with density of states, 2 runs (24 atoms, 81 k-points, 340-point k-mesh for the density of states, spin-polarised): 5.2 to 5.5 min each on 16 vCPUs (AMD EPYC).", "Of these, the runs added for the analysis of the shells (methods run: r²SCAN) used 89 vCPU-minutes.", "Of these, the runs added for the analysis of the Fermi level (methods run: r²SCAN) used 83 vCPU-minutes.", "A calculation may also rest on runs that weren't added for it."]}}